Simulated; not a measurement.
{"formula": "PHSF2", "space_group": "P2_1/c", "property": "spin–orbit splittings at the band edges", "method": {"name": "r²SCAN with spin–orbit coupling", "program": "dft", "known_error": "In our tests on 11 semiconductors with no atom heavier than tellurium, r²SCAN's split-off energies were typically 5% under the measured ones (in Carrier and Wei, arXiv:cond-mat/0403409), while its gaps are usually too narrow, and its spin splittings have had only one test against measurement (Sakano et al., arXiv:1205.3005)."}, "notes": ["The bands, and so the gap, were made self-consistent with spin–orbit coupling, with no atom moved.", "The crystal has an inversion, which with time reversal keeps every level twofold, so no band's spins are split.", "Coordinates of k are in the reciprocal axes of the conventional cell.", "The remaining notes are on the crystal's structure and ground state.", "In a crystal of molecules, the gap in r²SCAN+rVV10 was typically 35 to 45% narrower than by G₀W₀ in our tests."], "values": {"r²SCAN_gap_without_the_coupling_eV": 4.87, "r²SCAN_gap_with_the_coupling_eV": 4.86, "valence_top_at": "zone-boundary point k = (0.5, 0, 0)", "conduction_bottom_at": "Γ", "valence_spin_splitting_meV": 0, "valence_spin_splitting_coefficient_α_eV_Å": 0, "conduction_spin_splitting_meV": 0, "conduction_spin_splitting_coefficient_α_eV_Å": 0}, "structure": {"cell": {"a": 9.196, "b": 4.204, "c": 8.266, "beta": 98.95}, "sites": [["P", "4e", 0.2238, 0.0258, 0.4184], ["H", "4e", 0.262, 0.6996, 0.0415], ["S", "4e", 0.3732, 0.2514, 0.8321], ["F", "4e", 0.1109, 0.2367, 0.4921], ["F", "4e", 0.1128, 0.6624, 0.792]], "relaxed_in": "r²SCAN+rVV10", "starting_structure": "a calculated one from the Materials Project"}, "ground_state": {"method": "r²SCAN+rVV10", "program": "dft", "energy_above_hull_meV_per_atom": 15, "magnetic_order": "none"}, "notes_on_the_results": {"notes": ["Without the coupling, neither edge is a threefold level that lies clear of the other bands, so no split-off energy is given."]}, "run_times": {"this_property": ["r²SCAN single point (20 atoms, 36 k-points): 9 s on 4 vCPUs (AMD EPYC).", "r²SCAN single point (20 atoms, 120 k-points): 8 s on 16 vCPUs (AMD EPYC).", "r²SCAN single point with band energies, 2 runs (20 atoms, 36 k-points): 7 s (bands at 36 k-points) and 8 s (bands at 84 k-points) on 16 vCPUs (AMD EPYC).", "r²SCAN+SOC single point with band energies (20 atoms, 36 k-points, with a search for the band edges over many further k-points): 12 s on 16 vCPUs (AMD EPYC).", "Together these used 9.9 vCPU-minutes."]}}